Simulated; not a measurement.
{"formula": "PbCu(SO4)(OH)2", "space_group": "P2_1/m", "property": "magnetic ground state among collinear orders", "method": {"name": "r²SCAN+U+rVV10 (U = 3 eV on Cu)", "program": "dft", "known_error": "It can choose the wrong order, or give one to a crystal that really has none, and on three antiferromagnets of divalent Cu in our tests, r²SCAN with a U made the strongest coupling 1.3 to 1.9 times the measured one. Its competing phases and elements may have used one too. Put on one zero, their energies agreed within 0.13 meV per atom in nine of ten, but about one magnetic run in fifty ended in another state."}, "notes": ["The moments are spins alone, and a site's is that within a sphere whose radius is about 0.4 of its atom's shortest bond.", "A label such as O2 counts that element's sites, in the structure's order.", "The values with spin–orbit coupling rest on a further run, with no atom moved and the spins started along c. All the others leave it out.", "In our tests on ten oxides and oxychlorides of divalent Cu, the gap in r²SCAN with a U missed measured ones by 0.4 eV on average, and was from 1.0 too narrow to 0.4 too wide.", "Where Cu is beyond divalent, the gap and the moments can be false: r²SCAN with a U gave both to LaCuO₃, whose films are paramagnetic metals (Wang et al., arXiv:2504.07369, 2025)."], "caution": "Some of these results are doubtful; see the notes after them.", "structure": {"cell": {"a": 4.636, "b": 5.602, "c": 9.773, "beta": 105.42}, "sites": [["Pb", "2e", 0.0116, 0.25, 0.3429], ["Cu", "2a", 0, 0, 0], ["H", "2e", 0.2462, 0.25, 0.8632], ["H", "2e", 0.6024, 0.25, 0.0546], ["S", "2e", 0.544, 0.25, 0.6686], ["O", "2e", 0.2218, 0.25, 0.6669], ["O", "2e", 0.2549, 0.25, 0.9639], ["O", "2e", 0.576, 0.25, 0.523], ["O", "2e", 0.8251, 0.25, 0.0947], ["O", "4f", 0.3151, 0.5329, 0.2526]], "relaxed_in": "r²SCAN+U+rVV10 (U = 3 eV on Cu)", "starting_structure": "a measured one from the Crystallography Open Database"}, "values": {"magnetic_order": "ferromagnetic", "kind_of_order_is_decided_in_this_method": false, "net_moment_μB_per_formula_unit": 1.0, "magnetisation_T": 0.095, "site_moments_μB": {"Cu": 0.72, "O2": 0.06, "O4": 0.06}, "with_spin_orbit": {"sizes_of_spin_moments_μB": {"Cu": 0.72}, "net_spin_moment_μB_per_formula_unit": 1.0}, "without_it_on_the_same_k_points": {"sizes_of_spin_moments_μB": {"Cu": 0.72}, "net_spin_moment_μB_per_formula_unit": 1.0}, "list_of_orders": [{"order": "spins opposed in none of the Cu–Cu pairs at 2.80 Å, all at 4.64 Å and none at 9.64 Å", "energy_meV_per_magnetic_atom": -0.4}, {"order": "spins opposed in none of the Cu–Cu pairs at 2.80 Å, all at 4.64 Å and all at 9.64 Å", "energy_meV_per_magnetic_atom": -0.4}, {"order": "spins opposed in none of the Cu–Cu pairs at 2.80 Å, none at 4.64 Å and all at 9.64 Å", "energy_meV_per_magnetic_atom": 0.0}, {"order": "parallel spins", "energy_meV_per_magnetic_atom": 0}, {"order": "spins opposed in all of the Cu–Cu pairs at 2.80 Å, all at 4.64 Å and all at 9.64 Å", "energy_meV_per_magnetic_atom": 10.0}]}, "measured": ["The measured magnetic order is antiferromagnetic, a spin spiral, by neutron diffraction, at low temperature (quoted by Mack et al., Scientific Reports, 2017).", "A real order can be non-collinear, or repeat over a longer distance than any of the few arrangements that are calculated.", "Measured on PbCuSO4(OH)2 (phase not stated): ordered moment 0.5 μB (single crystal, for Cu, 1.7 K, approximate; incommensurate helical structure, neutron diffraction)."], "ground_state": {"method": "r²SCAN+U+rVV10", "program": "dft", "energy_above_hull_meV_per_atom": 0}, "notes_on_the_results": {"notes": ["By their coarse meshes of k-points, the list's energies can be several meV off.", "The magnetic order is undecided, since the lowest states are too close to rank with confidence. One of them has opposed spins and no net moment, and the values are for another.", "No state is clearly lower than this one, of those found from 14 collinear starts. The list's distances and energies, per Cu, are from rougher runs with fewer k-points, on the structure relaxed from parallel spins. With the full k-points, and relaxed only where that promised a gain, the best other state lies 0.4 meV per Cu lower. That is so slight that parallel spins are shown by convention. The gap depends on the order: in r²SCAN+U+rVV10 and on the same k-points, another state, with opposed spins and no net moment, has a gap that is 0.18 eV wider. In the rougher runs, an opposed order at +1.0 meV per Cu has a gap in r²SCAN+U+rVV10 that is 0.53 eV wider than parallel spins'. The list leaves out further states, from +1.0 up.", "The electrons with a U may settle in several states, and this is the lowest that a search found in this cell."]}}